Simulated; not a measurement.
{"property": "adsorption energy", "adsorbate": "NH3", "adsorbate_name": "ammonia", "adsorbate_formula": "H3N", "surface": "a free monolayer of MoSe₂", "series": ["Adsorption of the hydrides of C, N, O and F on a free monolayer of MoSe₂, changing the element", "Adsorption of NHx on a free monolayer of MoSe₂, changing the number of H", "Adsorption of NH3 on layered materials, changing the material"], "definition": "The energy of the slab with one adsorbate, less those of the relaxed clean slab and the free adsorbate, so that a negative one means binding. It has no zero-point, thermal or spin–orbit term.", "method": "Plane-wave PAW DFT, with a dipole correction and Gaussian smearing of 0.01 eV, extrapolated to none. r²SCAN+rVV10 relaxed the slabs at a cutoff of 570 eV with a shifted 2×2 mesh. rev-vdW-DF2, RPBE-D3, HSE06-D3 and ωB97M-V are self-consistent single points on those structures, at 510 eV (570 for ωB97M-V). D3 is the dftd3 library's, with zero damping for RPBE and Becke–Johnson damping for HSE06. The free adsorbate is in a box, at Γ. The DFT code's cutoffs are the middle of a smooth edge, and its single points have its search for lower electronic states. The slab's runs have no spin, and that with the adsorbate was tested for a magnetic state.", "slab": "The sheet has the bulk crystal's lattice, and one atom is held so that it can't drift. Its cell has 32 Se and 16 Mo, and one adsorbate on one side, which is 0.66 per nm².", "search": "The learned potential PET-MAD with D3 proposed poses from 80 starts and 48 further moves. DFT took a few steps in 10 trials, and went on to relax 4. The search was for the whole molecule, and didn't look for its reactions, whose products may lie much lower. Starts were put in contact, so a barrier may lie between the gas and a structure here.", "known_errors": "Against 9 measured energies of hydrocarbons, N₂ and CO on graphite or graphene, r²SCAN+rVV10 passed our check. It missed them by 0.01 eV on average (3% of their mean), and changes between like cases by 0.02 eV (7%). The other methods' errors in the energies were 6% in rev-vdW-DF2 and 6% in RPBE-D3. No other layered crystal was checked, so this case counts as unchecked. In 76 adsorptions of molecules on silicon and, less often, its oxide and nitride, mostly weak ones, the mean differences from our values corrected to CCSD(T) were 8% (0.05 eV) for r²SCAN+rVV10, 10% for rev-vdW-DF2, 12% for ωB97M-V, 15% for RPBE-D3 and 17% for HSE06-D3. In 70 random cases, two searches that were at least as thorough as this one differed by over 0.05 eV in five (by up to 1.2 eV, or about 50%), and in a sixth only one of them found a minimum with the molecule whole. So a lower structure is missed in a few per cent or more. In 25 cases, 1.3 to 2 times the area moved the energy by 0.02 eV on average (1%), and 0.19 at most. In 27 cases on nine crystalline faces, a slab half as thick again moved it by 0.01 eV on average (1%) and 0.08 at most, but on rutile TiO₂(110) the thickness moved it by up to 0.3 eV (12%).", "adsorption_energy_eV": {"r²SCAN+rVV10": -0.17, "rev-vdW-DF2": -0.16, "RPBE-D3": -0.16, "HSE06-D3": -0.2, "ωB97M-V": -0.19}, "agreement": "The 5 functionals agree on the sign. They span 0.04 eV, or 24% of r²SCAN+rVV10's value.", "in_r²SCAN+rVV10": {"geometry": {"about": "A bond here is a distance within 0.4 Å of the sum of two covalent radii, or 0.3 Å with H.", "binding": "No atom of it is within bonding distance of the surface, and it has no ordinary hydrogen bond.", "pair_that_comes_nearest_to_a_bond_ang": {"adsorbate N to surface Se": 3.39}, "height_of_its_lowest_N_over_the_outermost_Se_ang": 2.82, "its_most_changed_bonds_free_and_adsorbed_ang": {"N–H": [[1.013, 1.014], [1.013, 1.014], [1.013, 1.014]]}, "largest_move_in_the_slab_but_for_H_ang": {"Se": 0.01}, "shortest_distance_to_its_periodic_images_ang": 11.59}, "parts_of_the_energy_eV": {"straining_the_slab": 0.0, "straining_the_adsorbate": 0.0, "joining_the_two_in_those_shapes": -0.17}, "rVV10's_term_within_the_whole_eV": -0.1, "bader_charges_e": {"net_on_the_adsorbate's_atoms": 0.02}, "dipole_of_the_free_adsorbate_debye": 1.5, "shift_of_the_vacuum_level_on_adsorption_eV": -0.41, "vibrations": {"about": "Harmonic and unscaled. The slab is fixed. Modes against the surface are rough, and those under 100 cm⁻¹ aren't listed.", "free_per_cm": [3594, 3594, 3467, 1668, 1667, 1039], "adsorbed_per_cm": [3587, 3586, 3454, 1658, 1656, 1031, 101], "change_of_zero_point_energy_on_adsorption_eV": 0.02}, "structure": {"about": "In Å, from the slab's nearest atom, with z along the outward normal.", "cell_ang": [[13.222, 0.0, 0.0], [-6.611, 11.45, 0.0], [0.0, 0.0, 20.0]], "adsorbate": ["N 1.63 -0.96 2.82", "H 0.81 -1.45 3.15", "H 2.44 -1.43 3.22", "H 1.61 -0.02 3.20"], "nearest_atoms_of_the_slab": ["Se 0.00 0.00 0.00", "Se 1.66 -2.87 0.00", "Se 3.32 0.00 0.00", "Se -1.64 -2.87 0.00", "Se 1.66 2.86 0.00", "Se 4.97 -2.87 0.00", "Mo 0.01 -1.91 -1.65", "Mo 1.66 0.95 -1.65", "Mo 3.31 -1.91 -1.65", "Se -3.30 0.00 0.00"]}}, "orbital_levels_from_the_vacuum_eV": {"about": "A thin slab's edges differ from a thick crystal's, and may be those of either face. An empty level within 1.2 eV of the vacuum is left out.", "r²SCAN+rVV10": {"clean_slab_over_the_whole_zone": {"highest_filled": -5.58, "lowest_empty": -4.02}, "free_adsorbate": {"highest_filled": -6.49}, "with_the_adsorbate_on_the_mesh": {"highest_filled": -5.21, "lowest_empty": -3.56, "shares_of_those_on_the_adsorbate": [0.0, 0.0]}}, "HSE06": {"clean_slab_over_the_whole_zone": {"highest_filled": -5.73, "lowest_empty": -3.82}, "free_adsorbate": {"highest_filled": -7.36}, "with_the_adsorbate_on_the_mesh": {"highest_filled": -5.37, "lowest_empty": -3.36, "shares_of_those_on_the_adsorbate": [0.0, 0.0]}}}, "runs_below": "They are those on the slab with its adsorbate, and any that ran out of memory. The references' had like inputs, and are left out with their warnings. The first steps were stopped after six on purpose, which the DFT code can call a failure.", "run_times": ["search for poses with the learned potential PET-MAD-S 1.6.0 and D3 (52 atoms): 349 s on 16 vCPUs (AMD EPYC).", "r²SCAN+rVV10 first steps from several poses in the DFT code, 3 runs (52 atoms): 494 to 773 s each on 8 vCPUs (AMD EPYC).", "r²SCAN+rVV10 relaxation, 4 runs (52 atoms): 72 to 528 s each on 8 vCPUs (AMD EPYC).", "r²SCAN+rVV10 forces at displaced structures, for vibrations, in the DFT code (52 atoms): 1,979 s on 8 vCPUs (AMD EPYC).", "r²SCAN+rVV10 single point (52 atoms): 1,125 s on 8 vCPUs (Intel Xeon).", "rev-vdW-DF2 and RPBE single points (52 atoms): 99 s on 8 vCPUs (AMD EPYC).", "HSE06 single point (52 atoms): 19 s on one H200.", "ωB97M-V single point (52 atoms): 49 s on one H200."]}